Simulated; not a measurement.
{"formula": "Mg14TiCu", "space_group": "P-6m2", "property": "Bader charges", "method": {"name": "r²SCAN, with Bader's analysis of the density", "program": "our DFT code", "known_error": "In our tests on over 100 crystals, our DFT code's and VASP's mean charges of an element differed by 0.01 e in the median, and by about 0.3 e at most, in perchlorates, where our DFT code's match a calculation with all the electrons."}, "notes": ["Sites are numbered by element in the order of the structure's list, and are given only where an element's atoms differ by 0.05 e or more.", "A range is over the atoms of one site, which the magnetic order or its distortion makes unlike.", "A Bader charge is not an oxidation state: in a salt it's usually smaller, and in an alloy it also counts how the atoms share the space.", "Our own script averages the atoms' charges, and gives any maximum of the density on a bond between two like atoms of a non-metal or metalloid to those atoms.", "Electrons between the atoms, as in an electride, count as an atom's unless the density has a maximum there.", "The remaining notes are on the crystal's structure and ground state.", "r²SCAN can give a metal moments that are too large, or that the real one lacks, and can choose the wrong order."], "values": {"mean_charges_e": {"Mg": 0.55, "Ti": -4.85, "Cu": -2.52}, "charges_of_unlike_sites_e": {"Mg1": -0.52, "Mg2": {"from": 0.77, "to": 0.92}, "Mg3": {"from": 0.05, "to": 0.11}, "Mg4": 0.97}, "mean_basin_volumes_Å3": {"Mg": 16.3, "Ti": 67.6, "Cu": 40.1}, "electrons_outside_the_atoms_per_formula_unit": 0.3}, "structure": {"cell": {"a": 6.264, "c": 9.96}, "sites": [["Mg", "2g", 0, 0, 0.2433], ["Mg", "3j", 0.8297, 0.1703, 0], ["Mg", "3k", 0.8354, 0.1646, 0.5], ["Mg", "6n", 0.4936, 0.5064, 0.2563], ["Ti", "1c", "1/3", "2/3", 0], ["Cu", "1d", "1/3", "2/3", 0.5]], "relaxed_in": "r²SCAN", "starting_structure": "a calculated one from the Alexandria database"}, "ground_state": {"method": "r²SCAN", "program": "our DFT code", "energy_above_hull_meV_per_atom": 78, "magnetic_order": "antiferromagnetic"}, "notes_on_the_results": {"notes": ["The density has maxima away from the nuclei, whose 0.30 electrons per formula unit belong to no atom."]}, "run_times": {"this_property": ["Our DFT code, r²SCAN single point with Bader charges (32 atoms, 384 k-points, spin-polarised): 4.5 min on 16 vCPUs (AMD EPYC)."]}}